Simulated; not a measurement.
{"formula": "C6H18N4O6", "space_group": "P2_1/c", "property": "spin–orbit splittings at the band edges", "method": {"name": "r²SCAN with spin–orbit coupling", "program": "dft", "known_error": "In our tests on 11 semiconductors with no atom heavier than tellurium, r²SCAN's split-off energies were typically 5% under the measured ones (in Carrier and Wei, arXiv:cond-mat/0403409), while its gaps are usually too narrow, and its spin splittings have had only one test against measurement (Sakano et al., arXiv:1205.3005)."}, "notes": ["The bands, and so the gap, were made self-consistent with spin–orbit coupling, with no atom moved.", "The crystal has an inversion, which with time reversal keeps every level twofold, so no band's spins are split.", "Coordinates of k are in the reciprocal axes of the conventional cell.", "The remaining notes are on the crystal's structure and ground state.", "In a crystal of molecules, the gap in r²SCAN+rVV10 was typically 35 to 45% narrower than by G₀W₀ in our tests."], "caution": "The crystal's structure or ground state is in some doubt; see the notes after the results.", "values": {"r²SCAN_gap_without_the_coupling_eV": 4.17, "r²SCAN_gap_with_the_coupling_eV": 4.17, "valence_top_at": "near k = (0.25, 0, −0.17)", "conduction_bottom_at": "Γ", "valence_spin_splitting_meV": 0, "valence_spin_splitting_coefficient_α_eV_Å": 0, "conduction_spin_splitting_meV": 0, "conduction_spin_splitting_coefficient_α_eV_Å": 0}, "structure": {"cell": {"a": 5.848, "b": 11.282, "c": 10.137, "beta": 124.9}, "sites": [["C", "4e", 0.121, 0.0149, 0.494], ["C", "4e", 0.1529, 0.4996, 0.3144], ["C", "4e", 0.0944, 0.5417, 0.8488], ["H", "4e", 0.0456, 0.146, 0.166], ["H", "4e", 0.1426, 0.1115, 0.4929], ["H", "4e", 0.1624, 0.049, 0.9104], ["H", "4e", 0.0731, 0.6375, 0.8532], ["H", "4e", 0.134, 0.6792, 0.2551], ["H", "4e", 0.3035, 0.6575, 0.4494], ["H", "4e", 0.3495, 0.0133, 0.8274], ["H", "4e", 0.3163, -0.016, 0.6021], ["H", "4e", 0.2854, -0.0274, 0.3551], ["O", "4e", 0.2521, 0.7295, 0.6532], ["O", "4e", 0.3764, 0.1665, 0.1807], ["O", "4e", 0.4136, 0.2412, 0.8801], ["N", "4e", 0.1332, 0.6282, 0.3395], ["N", "4e", 0.5126, 0.232, 0.3021]], "relaxed_in": "r²SCAN+rVV10", "starting_structure": "a measured one from the Crystallography Open Database"}, "ground_state": {"method": "r²SCAN+rVV10", "program": "dft", "energy_above_hull_meV_per_atom": 338, "magnetic_order": "none"}, "notes_on_the_results": {"notes": ["Without the coupling, neither edge is a threefold level that lies clear of the other bands, so no split-off energy is given.", "The remaining notes are on the crystal's structure and ground state.", "Its volume ends 8% smaller and its cell's a ends 7% shorter than in the measured structure from which it began. The calculation leaves out thermal and zero-point expansion."]}, "run_times": {"this_property": ["r²SCAN single point, 2 runs (68 atoms): 8 s (16 k-points) and 13 s (84 k-points) on 16 vCPUs (AMD EPYC).", "r²SCAN single point with band energies, 2 runs (68 atoms, 16 k-points): 9 s (bands at 15 k-points) and 20 s (bands at 57 k-points) on 16 vCPUs (AMD EPYC).", "r²SCAN+SOC single point with band energies (68 atoms, 16 k-points, with a search for the band edges over many further k-points): 26 s on 16 vCPUs (AMD EPYC).", "Together these used 20 vCPU-minutes."]}}